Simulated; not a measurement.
{"formula": "AlH3", "space_group": "R-3c", "property": "relaxed structure and ground state", "method": {"name": "BEEF-vdW", "program": "VASP 6.6.1", "in_general": "The crystal is relaxed with density functional theory in VASP, a plane-wave PAW code, using BEEF-vdW, a nonlocal van der Waals functional that was trained on molecules, solids and surfaces, with spin. DFT starts from a learned potential's guess (PET-MAD or PET-OMat) where that lies near the starting structure, and from the starting structure too where the guess goes far. A few collinear magnetic orders are tried wherever a moment survives, and the relaxation keeps the starting symmetry unless such an order lowers it. All this is at 0 K, for perfectly ordered crystals, without zero-point energy, spin–orbit coupling or a Hubbard U. VASP gives the energies, forces and stresses, and our own optimiser moves the atoms and the cell, with the stress corrected for the finite cutoff."}, "structure": {"cell": {"a": 4.578, "c": 11.846}, "sites": [["Al", "6b", 0, 0, 0], ["H", "18e", 0.3964, 0, 0.25]], "relaxed_in": "BEEF-vdW", "starting_structure": "a calculated one from the Materials Project", "before_relaxation": {"space_group": "R-3c", "cell": {"a": 4.407, "c": 11.711}, "sites": [["Al", "6b", 0, 0, 0], ["H", "18e", 0.3674, 0, 0.25]]}}, "values": {"volume_Å3_per_atom": 8.96, "density_g_per_cm3": 1.39, "formation_energy_eV_per_atom": 0.001, "band_gap_eV": 2.13, "least_direct_gap_eV": 2.35, "magnetic_order": "none"}, "notes_on_the_results": {"notes": ["Relaxed AlH₃: space group R-3c, 8 atoms in the primitive cell, 8.96 Å³ per atom, 1.39 g/cm³", "Neighbours: Al has 6 H at 1.72 Å [AlH₆ octahedron]. H has 2 Al at 1.72 Å (148° apart). The shortest Al–Al distance is 3.30 Å.", "Formation energy: 0.001 eV per atom, from fcc Al (space group Fm-3m) and H₂ molecules.", "Magnetism: no moments survive from a start with parallel spins.", "Band gap (BEEF-vdW): 2.13 eV, indirect, from the zone-boundary point k = (0, 0.5, 1) to Γ. The least direct gap is 2.35 eV, at Γ. Here k is in the reciprocal axes of the conventional cell."]}, "run_times": {"this_calculation": ["VASP, BEEF-vdW single point, 2 runs (8 atoms): 12 s (320 k-points) and 13 s (4×4×4 k-mesh, spin-polarised, light settings) on 16 vCPUs.", "The learned potential PET-OMat, finite-difference Hessian to precondition DFT's relaxation (8 atoms): 11 s on 4 vCPUs (AMD EPYC).", "VASP, BEEF-vdW relaxation (8 atoms, 4×4×4 k-mesh, 4 steps): 41 s on 16 vCPUs (AMD EPYC).", "VASP, BEEF-vdW single point with band energies (8 atoms, 5×5×5 k-mesh, bands at 120 k-points): 19 s on 16 vCPUs (AMD EPYC).", "Together these used 23 vCPU-minutes."]}}